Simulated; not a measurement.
{"formula": "Sr3Fe2O6", "space_group": "I4/mmm", "property": "refractive index and optical absorption", "method": {"name": "r²SCAN+U by independent particles, moved to HSE06's gap, without excitons, local fields, phonons or spin–orbit coupling", "program": "dft", "known_error": "We have no test on magnets, and in our tests on 54 other crystals with direct gaps over 1.2 eV, it missed the refractive index measured below the gap by 3% on average."}, "notes": ["In a magnet one shift for all transitions is crude, and those within an ion's own shell, which colour many such crystals, are missing.", "The onsets share the error of HSE06's gap. In our tests on 44 magnetic insulators of 3d metals, HSE06 missed the measured gap, mostly an edge of absorption, by 0.7 eV on average, and was usually too wide.", "The remaining notes are on the crystal's structure and ground state.", "In our tests on oxides, the gap in r²SCAN with a U missed measured ones by 0.5 eV on average, and was about as often too wide as too narrow.", "r²SCAN+U can choose the wrong magnetic order, or give one to a crystal that really has none."], "caution": "Some of these results are doubtful; see the notes after them.", "values": {"refractive_index_at_long_wavelengths": 2.01, "electronic_permittivity": 4.06, "refractive_index_at_589_nm": 2.08, "refractive_index_at_589_nm_by_polarisation": {"across c": 2.12, "along c": 2.02}, "birefringence_at_long_wavelengths": 0.073, "birefringence_at_589_nm": 0.097, "abbe_number": 19, "onset_of_direct_absorption_at_1_per_μm_eV": 3.91, "onset_above_band_gap_eV": 0.63, "onset_of_direct_absorption_at_10_per_μm_eV": 4.08, "direct_absorption_at_589_nm_per_μm": 0, "efficiency_of_an_ideal_solar_cell_0.5_μm_thick_by_direct_absorption_percent": 0.2}, "structure": {"cell": {"a": 3.899, "c": 20.02}, "sites": [["Sr", "2a", 0, 0, 0], ["Sr", "4e", 0, 0, 0.1805], ["Fe", "4e", 0, 0, 0.3977], ["O", "4e", 0, 0, 0.3033], ["O", "8g", 0, 0.5, 0.0843]], "relaxed_in": "r²SCAN+U (U = 2.5 eV on Fe)", "starting_structure": "a calculated one from the Materials Project"}, "ground_state": {"method": "r²SCAN+U", "program": "dft", "energy_above_hull_meV_per_atom": 0, "magnetic_order": "antiferromagnetic"}, "notes_on_the_results": {"notes": ["Every transition is moved up by 1.09 eV, which makes the least direct gap 3.56 eV, as in HSE06. The band gap in HSE06 is 3.29 eV, and without phonons nothing is absorbed between the two.", "The transition across r²SCAN+U's least direct gap is forbidden or nearly so: its Kane energy 2|p|²/m is under 0.01 eV. The first transition at that point whose mean Kane energy is 1 eV or more lies 1.22 eV higher.", "Direct absorption that is under 1 per μm, but can still matter in a thick piece, begins at the least direct gap of 3.56 eV.", "Some polarisation reaches 1 per μm at 3.85 eV, and at 4.12 eV all of them do, a spread of 0.27 eV. By axis, it is first reached at 3.86 eV across c and 4.12 eV along c.", "Up to 11 eV, the mean ε₂, smoothed, has peaks of 3.1 at 4.5 eV, 5.4 at 5.4 eV, 2.9 at 8.7 eV and 3.7 at 10.3 eV.", "The order of its spins splits polarisations that the given structure makes alike, so the spread of the onsets is unsure, and the birefringence may owe something to that order.", "The remaining notes are on the crystal's structure and ground state.", "Learned potentials relaxed some other structures of this formula and put them higher, and DFT didn't calculate them, so one may still be lower."]}, "run_times": {"this_property": ["HSE06 single point with band energies (22 atoms, 20 k-points, bands at 6 k-points, spin-polarised): 5.2 min on 16 vCPUs (AMD EPYC).", "r²SCAN+U single point with independent-particle optics, 2 runs (22 atoms, 128 k-points, spin-polarised): 1.7 min (1 k-point for the optics, 82 empty bands) and 20 min (116 empty bands) on 16 vCPUs.", "Together these used 7.1 vCPU-hours."]}}